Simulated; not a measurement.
{"title": "SiH₃* → SiH₂* + H*, at the two atoms of one dimer (Ge–SiH₃ and Ge–H) on Ge(001)-2×1, strained by +1.5% in its plane", "sort": "decomposition of an adsorbed fragment", "process": "epitaxy on Ge from the vapour, or its doping, pretreatment or contamination", "equation": "SiH₃* → SiH₂* + H*", "surface": "Ge(001)-2×1, strained by +1.5% in its plane: rows of dimers, eight to a cell. It is clean but for the reacting site. The site is the two atoms of one dimer (Ge and Ge), of which the first bears SiH₃ and the second H. In the equation, * marks a group on the surface.", "series": [{"series": "decomposition of an adsorbed fragment, as the strain changes (reaction: SiH₃* → SiH₂* + H*; crystal: Ge; face: (001)-2×1; cover of the other sites: none; other atom's group: H; at the two atoms of one dimer (Ge–SiH₃ and Ge–H))", "what_changes": "the strain", "here": "strained by +1.5% in its plane"}, {"series": "decomposition of an adsorbed fragment, as the crystal changes (reaction: SiH₃* → SiH₂* + H*; face: (001)-2×1; cover of the other sites: none; site: the two atoms of one dimer; other atom's group: H; strain: strained by +1.5% in its plane)", "what_changes": "the crystal", "here": "Ge, at the two atoms of one dimer (Ge–SiH₃ and Ge–H)"}, {"series": "decomposition of an adsorbed fragment, as the reaction changes (crystal: Ge; face: (001)-2×1; cover of the other sites: none; site: the two atoms of one dimer; other atom's group: H; strain: strained by +1.5% in its plane)", "what_changes": "the reaction", "here": "SiH₃* → SiH₂* + H*, at the two atoms of one dimer (Ge–SiH₃ and Ge–H)"}], "method": {"slab": "The slab has 7 atomic layers, and was built, before its strain, at the bulk's r²SCAN+rVV10 lattice constants. Its lowest two layers are held, as is the underside's ending of H. The top's reconstruction and cover were chosen, and weren't tested against others. For this record DFT relaxed all but the 64 held atoms of the slab's 149 (Ge₁₁₂SiH₃₆), in a periodic cell of 16.24 by 16.24 Å at 90° (2.64 nm²) that is 25 Å high.", "dft": "Plane-wave PAW DFT in our DFT code, with a cutoff of 510 eV (around which the plane waves fade out), the single k-point (0.25, 0.25), Gaussian smearing of 0.02 eV and a dipole correction. Structures were converged on r²SCAN+rVV10's own forces, to 0.03 eV/Å unless a doubt says otherwise, by our optimiser, in which a learned potential only chooses the next point. Each energy is then a single point with a search for lower electronic states, magnetic ones included. The values in HSE06-D3(BJ), rev-vdW-DF2 and RPBE are such single points on r²SCAN+rVV10's structures, and not those methods' own minima or saddles. RPBE has no dispersion term, so can put a state that dispersion binds, as it does a large adsorbed molecule, far too high. The values on a finer k-mesh are single points on the same structures. VASP 6.6.1 repeated r²SCAN+rVV10's single points, with its own PAW datasets and a cutoff of 600 eV.", "search": "Paths were searched with the potential PET-MAD (PET-MAD-S 1.6, learned from r²SCAN without spin), with D3(BJ) added. From 7 choices of reacting atoms it relaxed 329 poses with the bonds half made, tried to climb from 12 of them to saddles, and drove the bonds from 30 other starts, and found 14 paths, repeats included. The choices were of these sorts: the group's H moves to a surface Ge atom that is two bonds from its site, and its Si atom bonds to a surface Ge atom that is bonded to its site; the group's H moves to a surface Ge atom that is two bonds from its site, and its Si atom bonds to a surface Ge atom that is two bonds from its site; the group's H moves to a surface Ge atom that is three or more bonds from its site, and its Si atom bonds to a surface Ge atom that is bonded to its site; the group's H moves to a surface Ge atom that is three or more bonds from its site, and its Si atom bonds to a surface Ge atom that is two bonds from its site. 3 of the lowest paths were then tried in DFT. The record gives one that runs downhill from the gas if there is one, and otherwise the lowest, preferring those without side reactions. Each saddle has a negative curvature in DFT, and was followed down on both sides. A lower path, or another reaction altogether, may exist.", "zero_point_terms": "They are harmonic, from the vibrations of 13 atoms at and around the reacting bonds, with all the others held. Each is for r²SCAN+rVV10's own states, and needn't suit a method whose value is between others.", "warnings": "The optimiser's points go through the program's interface for dynamics, which can warn of a trajectory's energy whenever the search jumps to an unrelated structure. A real change of electronic state at a given structure shows against its single point, and is then listed as a doubt."}, "known_errors": ["This sort of step missed our check against measurements. Against a barrier that we estimated from the measured lifetime of SiH₃ on Si(001) and an assumed prefactor, with zero-point terms added and the lowest of our mechanisms, r²SCAN+rVV10 was 0.34 eV too low (36% of its size). On the same structures the error was 0.34 eV (37%) in HSE06-D3(BJ), 0.53 eV (56%) in rev-vdW-DF2, 0.40 eV (43%) in RPBE.", "In 94 random steps of this kind, a second search with two to four times the tries found a path more than 0.1 eV lower, or one with no barrier, in 6, where barriers averaged 1.0 eV. Six slower ones hadn't ended, and neither search can find a mechanism that wasn't among its routes.", "On our structures, mostly of non-metals, VASP's single points repeated 133 of r²SCAN+rVV10's barriers to 0.008 eV on average (1% of their mean size), and 159 reaction energies to 0.012 eV (1%). A finer k-mesh moved such values by under 0.01 eV on average (under 1%), and by 0.17 eV at most.", "Energies are electronic ones, extrapolated to no smearing, with no zero-point, thermal or entropy terms and no spin–orbit coupling. They hold for this slab and coverage, and the slab's size wasn't varied for this case."], "doubts": ["Some of these results are doubtful; see the notes after them."], "reacting_bonds": {"site_and_mechanism": "the group's H moves to a surface Ge atom that is three or more bonds from its site, and its Si atom bonds to a surface Ge atom that is two bonds from its site", "bonds_to_form": ["H147–Ge10", "Si146–Ge7"], "bonds_to_break": ["Si146–H147"]}, "outcome": "One saddle was found on the path. After that the atoms had to be dragged into the product's bonding, and fell out of it when they were let go, so the path's end is no minimum. The path's end lies 0.57 eV above the saddle, so the whole step needs more than its barrier.", "values": [{"quantity": "barrier, for a part of the step"}, {"quantity": "reaction energy to the lowest product found", "definition": "The same equation's energy, to the lowest product of a separate search over sites and conformers, which was built by rule and relaxed by DFT. No path to that product was calculated. This case's series take this value. Its route or site, before it relaxed: the group's Si atom bridges to a Ge atom of the next dimer along the row, and what it loses takes that dimer's other atom. In it Ge15 is bonded to Ge27, Si146, Ge16 and Ge31; Ge16 is bonded to H147, Ge28, Ge32 and Ge15; Si146 is bonded to H148, H149, Ge11 and Ge15; H147 is bonded to Ge16.", "eV": {"r²SCAN+rVV10": -0.19, "HSE06-D3(BJ)": -0.12, "rev-vdW-DF2": 0.0, "RPBE": 0.08, "r²SCAN+rVV10 on a finer k-mesh": -0.19, "r²SCAN+rVV10 in VASP": -0.18}, "agreement": "The slab's 3 methods with dispersion span 0.19 eV, or 100% of r²SCAN+rVV10's value. RPBE, without dispersion, has the opposite sign to r²SCAN+rVV10."}], "notes": ["Where two minima follow each other on the path, the saddle between them wasn't located. They can differ in conformation or in bonding.", "No rate is given, since the barrier or the vibrations that were calculated don't support one.", "HSE06-D3(BJ)'s values are less sure, since the program warned of the saddle (dispersion reference change)."], "states": {"about": "All of these are r²SCAN+rVV10's, unless a key names another method. An atom's number is its place in the cell, and a bonded neighbour is any atom within about 1.3 times the sum of the covalent radii, which at a saddle can be a mere contact. Energies count from the surface before the step, with any arriving gas far away. An imaginary wavenumber is from DFT's curvature along a direction that the optimiser's model gave, so its size is a lower limit. Stiff vibrations are the harmonic ones above 1300 cm⁻¹, of the atoms around the reacting bonds alone. Bader's charges are left out where their basins were doubtful, and on a slab with covalent bonds between like atoms, where their signs can mislead. Löwdin's are on another scale, and are too positive by the electrons that their orbitals miss, as their mean shows. A slab's gap and edges are those of the whole thin slab at its k-points, surface states and underside included, so they aren't the material's own. Those points omit Γ, so they can overstate even the slab's gap, and serve only to compare states. The dipole is the whole cell's, and is positive where its positive end is on top.", "in_order": [{"state": "the surface before the step", "is": "a minimum", "energy_eV": 0.0, "lengths_Å": {"H147–Ge10": 4.15, "Si146–Ge7": 4.99, "Si146–H147": 1.49}, "stiff_vibrations_per_cm": [2193, 2209, 2216], "bonded_neighbours_Å": {"Ge7": "Ge19 2.45, Ge23 2.46, Ge8 2.52", "Ge10": "Ge22 2.46, Ge26 2.46, Ge9 2.53", "Si146": "H149 1.49, H148 1.49, H147 1.49, Ge11 2.37", "H147": "Si146 1.49"}, "loewdin_charges_e": {"Ge7": 0.2, "Ge10": 0.2, "Si146": 0.44, "H147": -0.07, "mean of all atoms": 0.03}, "gap_eV": {"r²SCAN+rVV10": 0.65, "HSE06-D3(BJ)": 0.99}, "band_edges_from_the_vacuum_eV": {"r²SCAN+rVV10": {"highest_filled": -5.11, "lowest_empty": -4.46}, "HSE06-D3(BJ)": {"highest_filled": -5.21, "lowest_empty": -4.21}}, "dipole_e_Å": -0.06}, {"state": "the path's start", "is": "a minimum", "energy_eV": 0.0, "lengths_Å": {"H147–Ge10": 4.11, "Si146–Ge7": 4.98, "Si146–H147": 1.49}}, {"state": "the saddle", "is": "a saddle", "energy_eV": 1.41, "lengths_Å": {"H147–Ge10": 1.63, "Si146–Ge7": 5.16, "Si146–H147": 1.91}, "angles_deg": {"Si146–H147–Ge10": 117, "H147–Si146–Ge7": 121}, "imaginary_wavenumber_per_cm": 391, "stiff_vibrations_per_cm": [1655, 2171, 2201], "bonded_neighbours_Å": {"Ge7": "Ge19 2.45, Ge23 2.46, Ge8 2.52", "Ge10": "H147 1.63, Ge26 2.47, Ge22 2.47, Ge9 2.91", "Si146": "H148 1.49, H149 1.49, Ge11 2.47", "H147": "Ge10 1.63"}, "loewdin_charges_e": {"Ge7": 0.2, "Ge10": 0.05, "Si146": 0.42, "H147": -0.02, "mean of all atoms": 0.03}, "gap_eV": {"r²SCAN+rVV10": 0.53, "HSE06-D3(BJ)": 0.8}, "dipole_e_Å": 0.01}, {"state": "intermediate 1", "is": "a minimum", "energy_eV": 0.35, "lengths_Å": {"H147–Ge10": 1.54, "Si146–Ge7": 5.03, "Si146–H147": 3.07}, "other_bonds_since_the_reactants": "Ge10–Si146 formed, and Ge9–Ge10 parted"}, {"state": "the path's end", "is": "no minimum, but the point to which the atoms were dragged", "energy_eV": 1.98, "lengths_Å": {"H147–Ge10": 1.54, "Si146–Ge7": 2.99, "Si146–H147": 3.27}, "other_bonds_since_the_reactants": "Ge10–Si146 formed, and Ge9–Ge10 parted"}]}, "structures": {"about": "Positions in Å of the reacting groups and the atoms that hold them, with the vacuum along +z. The slab is periodic in its plane, so two bonded atoms may be printed a cell apart. The minima and saddles are r²SCAN+rVV10's.", "the path's start": "Ge7 9.17 4.02 14.83; Ge8 11.56 4.08 15.62; Ge9 0.67 8.12 15.63; Ge10 3.07 8.12 14.82; Ge11 8.96 8.12 15.23; Ge19 8.22 1.89 14.05; Ge22 3.97 5.97 14.05; Ge23 8.24 6.12 13.97; Ge26 3.96 10.28 14.05; Si146 7.92 8.12 17.36; H147 6.44 8.11 17.16; H148 8.30 6.91 18.13; H149 8.29 9.34 18.13", "the saddle": "Ge7 9.13 4.02 14.81; Ge8 11.51 4.07 15.64; Ge9 0.93 8.12 15.64; Ge10 3.80 8.12 15.13; Ge11 8.57 8.12 15.18; Ge19 8.21 1.89 14.03; Ge22 4.05 5.94 14.00; Ge23 8.20 6.09 13.85; Ge26 4.04 10.30 14.00; Si146 6.49 8.12 16.51; H147 4.58 8.12 16.56; H148 6.39 6.90 17.36; H149 6.39 9.33 17.37"}, "notes_on_the_results": {"doubts": ["By intermediate 1, Ge9–Ge10 parted too. The equation doesn't show that, and the energies include it.", "Another proposed path, which might be lower, came to nothing in DFT. A fragment took another site first."]}, "run_times": ["relaxations with the learned potential PET-MAD and D3(BJ) (149 atoms): 30 s on 8 vCPUs (AMD EPYC).", "r²SCAN+rVV10 relaxation in our DFT code, with the learned potential PET-MAD choosing the steps, 8 runs (149 to 151 atoms): 139 to 750 s each on 16 vCPUs (AMD EPYC, Intel Xeon).", "r²SCAN+rVV10 single point in our DFT code, with a search for lower electronic states, 11 runs (149 atoms): 213 to 1,228 s each on 16 vCPUs (AMD EPYC, Intel Xeon, Intel Xeon 6975P-C).", "search for the step's paths with the learned potential PET-MAD and D3(BJ), 2 runs (149 atoms): 3,974 to 8,538 s each on 16 vCPUs (AMD EPYC, Intel Xeon).", "r²SCAN+rVV10 search for saddles and their ends in our DFT code, with the learned potential PET-MAD choosing the steps, 2 runs (149 atoms): 10,070 to 27,075 s each on 16 vCPUs (AMD EPYC, Intel Xeon).", "search for the lowest product with the learned potential PET-MAD and D3(BJ) (149 atoms): 612 s on 16 vCPUs (AMD EPYC).", "rev-vdW-DF2 single point in our DFT code, with a search for lower electronic states, 4 runs (149 atoms): 277 to 470 s each on 16 vCPUs (AMD EPYC 9755, Intel Xeon).", "RPBE single point in our DFT code, with a search for lower electronic states, 4 runs (149 atoms): 160 to 877 s each on 16 vCPUs (AMD EPYC, AMD EPYC 9755, Intel Xeon).", "a run of our DFT code that needed more memory (149 atoms): 669 s on 16 vCPUs (Intel Xeon).", "HSE06-D3(BJ) single point in our DFT code, with a search for lower electronic states, 2 runs (149 atoms): 1,617 to 2,320 s each on 32 vCPUs (AMD EPYC 9755).", "r²SCAN+rVV10 single point in our DFT code, with a search for lower electronic states, 4 runs (149 atoms): 390 to 2,361 s each on 60 vCPUs (AMD EPYC, Intel Xeon).", "r²SCAN+rVV10 force constants by finite differences in our DFT code, 4 runs (149 atoms): 1,876 to 13,581 s each on 16 vCPUs (AMD EPYC, Intel Xeon).", "HSE06-D3(BJ) single point in our DFT code, with a search for lower electronic states, 2 runs (149 atoms): 45 to 321 s each on one H100."]}